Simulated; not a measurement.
{"formula": "GeSi2Se6", "space_group": "C2/c", "property": "dielectric response", "method": {"name": "r²SCAN perturbation theory for the field, and r²SCAN+rVV10 finite displacements for the vibrations, at 0 K", "program": "dft", "known_error": "In our tests against measurements, in r²SCAN, electronic permittivities of main-group and closed-shell compounds were typically 4% too high (65 crystals), and static ones under 20 were 4% off (85, mostly measured at room temperature)."}, "notes": ["In our tests on crystals that have gaps under 1.5 eV and no Pb or Bi, the electronic permittivity was up to 40% off.", "The indices and the reflectance, at normal incidence, hold well below the gap and above the vibrations, and the polarisability is by Clausius and Mossotti's relation. A single permittivity is a mean over directions, and the single index and the reflectance follow from the mean electronic permittivity. The principal indices are listed lowest first, and the birefringence is their spread.", "Tensors have x along a and y in the plane of a and b, and a Born tensor is that of the atom at its site's listed position, with a row for each direction of the field. An element's sites are numbered in the structure's order.", "The listed frequencies are harmonic, at Γ and transverse, with each degenerate set given once. Stability away from Γ wasn't calculated.", "The remaining notes are on the crystal's structure and ground state.", "The gap in r²SCAN+rVV10 is typically 20 to 30% too narrow, by our tests."], "caution": "Some of these results are doubtful; see the notes after them.", "structure": {"cell": {"a": 13.067, "b": 13.271, "c": 6.034, "beta": 116.63}, "sites": [["Ge", "4e", 0, 0.2022, 0.25], ["Si", "8f", 0.2113, 0.4179, 0.3449], ["Se", "8f", 0.1038, 0.0911, 0.5918], ["Se", "8f", 0.1214, 0.2808, 0.1062], ["Se", "8f", 0.1524, 0.4294, 0.646]], "relaxed_in": "r²SCAN+rVV10", "starting_structure": "a calculated one from the Alexandria database"}, "values": {"static_permittivity": 9.31, "electronic_permittivity": 6.73, "ionic_permittivity": 2.59, "refractive_index": 2.59, "principal_refractive_indices": [2.486, 2.601, 2.69], "birefringence": 0.203, "reflectance_below_the_gap": 0.197, "electronic_polarisability_Å3_per_formula_unit": 36.6, "static_permittivity_tensor": [[9.87, 0, 1.41], [0, 9.58, 0], [1.41, 0, 8.49]], "electronic_permittivity_tensor": [[7.09, 0, 0.36], [0, 6.76, 0], [0.36, 0, 6.33]], "born_charges_e": [{"site": "Ge", "mean": 2.84, "tensor": [[3.12, 0, 0.62], [0, 3.05, 0], [0.4, 0, 2.35]]}, {"site": "Si", "mean": 2.85, "tensor": [[3.16, 1.21, 0.15], [-1.1, 2.85, 0.59], [0.19, -0.35, 2.55]]}, {"site": "Se1", "mean": -1.51, "tensor": [[-2.11, 0.33, -0.71], [0.58, -1.02, 0.29], [-0.75, 0.3, -1.41]]}, {"site": "Se2", "mean": -1.32, "tensor": [[-1.48, -0.87, -0.21], [-0.62, -1.8, -0.43], [-0.14, -0.26, -0.68]]}, {"site": "Se3", "mean": -1.44, "tensor": [[-1.14, 0.15, 0.46], [0.1, -1.56, -0.63], [0.5, -0.64, -1.63]]}], "infrared_active_frequencies_cm-1": [57, 58, 68, 70, 78, 83, 102, 110, 129, 138, 147, 163, 199, 204, 223, 246, 261, 305, 353, 385, 399, 412, 455, 457], "permittivity_that_each_adds": [0.07, 0.05, 0.12, 0.08, 0.07, 0.13, 0.28, 0.0, 0.0, 0.12, 0.02, 0.01, 0.0, 0.0, 0.0, 0.35, 0.22, 0.06, 0.29, 0.1, 0.22, 0.22, 0.15, 0.0], "other_optical_frequencies_cm-1": [37, 45, 50, 55, 68, 70, 79, 85, 96, 102, 115, 129, 130, 138, 164, 189, 220, 221, 246, 253, 294, 352, 382, 397, 412, 446, 464], "highest_polar_longitudinal_frequency_cm-1": 474}, "ground_state": {"method": "r²SCAN+rVV10", "program": "dft", "energy_above_hull_meV_per_atom": 54, "magnetic_order": "none"}, "notes_on_the_results": {"notes": ["The least direct gap is only 1.50 eV in r²SCAN+rVV10, whose gaps are usually too narrow, so the electronic permittivity and the figures that grow with it may be too large. In our tests r²SCAN's ε∞ was 7% above measurement in GaAs, but 29% in Cu₂O, whose band edge has d states.", "Of the 2.59 that the ions add to the mean permittivity, 0.35 comes from the vibration at 246 cm⁻¹ (kinetic energy 51% Ge and 49% Se), 0.29 from that at 353 cm⁻¹ (74% Si and 24% Se) and 0.28 from that at 102 cm⁻¹ (75% Se and 17% Ge). The lowest vibration that adds 0.1 or more is at 68 cm⁻¹ (96% Se), and adds 0.12. The polar vibrations' mean frequency, weighted by what each adds and taken over inverse squares, is 135 cm⁻¹. That leaves out those under 58 cm⁻¹, which together add only 0.07.", "The lowest optical vibration's kinetic energy is 86% Se, and the highest one's 84% Si and 16% Se.", "The structure's symmetry forbids piezoelectricity."]}, "run_times": {"this_property": ["r²SCAN+rVV10 finite-difference Γ-point phonons with their ground state (18 atoms, 45 k-points): 3.8 min on 16 vCPUs (AMD EPYC).", "r²SCAN DFPT permittivity and Born charges with their ground state (18 atoms, 45 k-points, further k-points of its own for the field's response): 5 s on one H100 GPU.", "Together these used 61 vCPU-minutes and 5 s of an H100."]}}